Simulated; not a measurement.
{"formula": "La2CoMnO6", "space_group": "R-3", "property": "vacancy", "of": {"defect": "Co vacancy", "charge": 0}, "method": {"name": "r²SCAN+U (U = 2.3 eV on Co and 1.7 eV on Mn) supercell, relaxed in a fixed cell", "program": "dft", "known_error": ""}, "notes": ["It is in a ferromagnetic supercell of 80 atoms that repeats every 10.9 Å.", "With a U, the energy of elemental Co has a shift that is fitted to measured formation enthalpies.", "In the compound the chemical potential of Co is at most its element's, and wherever it is lower, the vacancy costs less by as much.", "Only the neutral defect was calculated, though in a crystal with a gap a charged one may cost less.", "The remaining notes are on the crystal's structure and ground state.", "In our tests on oxides, the gap in r²SCAN with a U missed measured ones by 0.5 eV on average, and was about as often too wide as too narrow.", "r²SCAN+U can choose the wrong magnetic order, or give one to a crystal that really has none."], "caution": "Some of these results are doubtful; see the notes after them.", "structure": {"cell": {"a": 5.541, "c": 13.311}, "sites": [["La", "6c", 0, 0, 0.2511], ["Co", "3a", 0, 0, 0], ["Mn", "3b", 0, 0, 0.5], ["O", "18f", 0.0142, 0.444, 0.2481]], "relaxed_in": "r²SCAN+U (U = 2.3 eV on Co and 1.7 eV on Mn)", "starting_structure": "a calculated one from the Open Quantum Materials Database"}, "values": {"formation_energy_with_its_atom_put_in_its_element_eV": 3.3, "element_as": "Co's fitted energy", "change_of_net_moment_muB": -1.0}, "ground_state": {"method": "r²SCAN+U", "program": "dft", "energy_above_hull_meV_per_atom": 0, "magnetic_order": "ferromagnetic"}, "notes_on_the_results": {"notes": ["Those differ slightly, which adds to the error of any difference between the runs, and can by itself fail a check.", "Relaxing moves the nearest atoms: 6 O by 0.09 Å outwards.", "The crystal's gap in r²SCAN+U is 1.60 eV, and the vacancy leaves 4.0 empty states in it, about 0.9 eV above the valence band.", "If Co's charge in the crystal is +2, as was assumed, its vacancy leaves two holes. A U can hold them on single atoms, so relaxations were started with them on chosen atoms, and with none chosen. In the lowest, they go partly to 1 Co at 5.5 Å and 1 Co at 7.8 Å from the empty site. The moment within those atoms' spheres is 2.9 to 3.0 μB, against 2.5 in the crystal. Of the three starts, one ended in that state. The start on 2 Co at 5.5 Å ended with them on 1 Co at 5.5 Å and 1 Co at 7.8 Å, 0.03 eV higher. The start with none chosen ended with them partly on 1 Co at 7.8 Å, 0.43 eV higher, and with a net moment of 43.0 μB in the cell against the lowest's 47.0. No start put a lone hole on a single anion. Other placements may be lower.", "A learned potential (PET-OMat) gave DFT its first guess, and found no other low minimum by pushing the atoms around this vacancy. Two further starting structures for DFT had a new bond between two of the vacancy's anions. Those gave no clearly lower form. Also relaxed: the same site from a starting structure with bonded anions, 2.15 eV higher (its largest move is O's 1.03 Å and its shortest new contact is O–O at 1.47 Å); the same site from a starting structure with bonded anions, 2.31 eV higher (its largest move is O's 1.25 Å and its shortest new contact is O–O at 1.46 Å)."]}, "run_times": {"this_property": ["The learned potential PET-OMat, relaxations of a supercell with a vacancy (79 atoms, 1 defect position): 72 s on 16 vCPUs (Intel Xeon).", "r²SCAN+U single point (79 atoms, 9 k-points, spin-polarised): 2.4 min on 16 vCPUs (AMD EPYC).", "r²SCAN+U relaxation in a fixed cell, 10 runs (9 k-points, spin-polarised): from 91 s (79 atoms, 11 steps) to 6.8 min (79 atoms, 16 steps) on 16 vCPUs (AMD EPYC), summing to 40 min.", "r²SCAN+U single point, 2 runs (10 atoms, spin-polarised): 10 s (72 k-points) and 13 s (128 k-points) on 4 vCPUs (AMD EPYC).", "r²SCAN+U single point, 4 runs (spin-polarised): from 66 s (79 atoms, 16 k-points) to 2.2 min (80 atoms, 16 k-points) on 16 vCPUs (AMD EPYC), summing to 7.2 min.", "Together these used 13 vCPU-hours.", "Its runs, timed or not, include those on the perfect crystal, but not any shared ones behind its element's energy."]}}